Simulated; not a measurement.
{"formula": "LiFeO2", "space_group": "R-3m", "property": "magnetocrystalline anisotropy and orbital moments", "method": {"name": "r²SCAN with spin–orbit coupling, in the projected form, by second variation", "program": "dft", "known_error": "On insulators with first-row d³ or high-spin d⁵ ions in our tests, it missed the measured anisotropy by up to 0.35 meV per magnetic atom. On eight of those in the DFT code, second variation missed by up to 0.13 meV, which was half of that crystal's measured value, and gave the wrong sign for one with a tiny anisotropy. r²SCAN has no unique form for spins that can tilt. On 60 random magnets with small cells, in the DFT code but with older PAW data and coarser k-meshes, the spin–orbit part in its multicollinear form, which we trust less, differed from the projected form's by a median of 21%, and had the other sign for 6. In the projected form, second variation came within 10% of self-consistent runs for 56 of the 58 of those that had both."}, "notes": ["The anisotropy is for 0 K, and includes the dipolar energy. We haven't tested the orbital moments against measurements.", "The remaining notes are on the crystal's structure and ground state.", "A real form can lie above another if it is made at high pressure or temperature. DFT can also misrank two forms, as r²SCAN puts rutile above anatase, and hcp Co above bcc.", "In our tests on oxides, the gap in r²SCAN with a U missed measured ones by 0.5 eV on average, and was about as often too wide as too narrow.", "r²SCAN+U can choose the wrong magnetic order, or give one to a crystal that really has none."], "caution": "Some of these results are doubtful; see the notes after them.", "values": {"anisotropy_constant_MJ_per_m3": -1.51, "anisotropy_energy_meV_per_magnetic_atom": -0.34, "easy_plane_at_right_angles_to": "c", "direction_is_clear_of_the_known_error": false, "orbital_moments_μB": {"spins along c": {"Fe": 0.016, "O": 0.002}, "spins along a": {"Fe": 0.015, "O": 0.002}}}, "structure": {"cell": {"a": 2.956, "c": 14.511}, "sites": [["Li", "3a", 0, 0, 0], ["Fe", "3b", 0, 0, 0.5], ["O", "6c", 0, 0, 0.2435]], "relaxed_in": "r²SCAN+U (U = 2.5 eV on Fe)", "starting_structure": "a calculated one from the Materials Project"}, "ground_state": {"method": "r²SCAN+U", "program": "dft", "energy_above_hull_meV_per_atom": 27, "magnetic_order": "antiferromagnetic"}, "notes_on_the_results": {"notes": ["In the calculated order, spins are parallel out to 2.96 Å, and opposed in half of the Fe–Fe pairs at 5.12 Å and in half at 5.92 Å. The real crystal's pattern can be another.", "Spin–orbit coupling is added to the collinear state by second variation. In r²SCAN the spin moments within atomic spheres are Fe ±3.94, O ±0.36 μB. This calculation leaves out the U, so its moments and gap differ from the ground state's. The magnetic atoms are taken to be those of Fe. Without spin–orbit coupling, and on a rough k-mesh, the gap is about 0.9 eV.", "The spins come out lying in the plane at right angles to c. Along c they cost 0.345 meV per magnetic atom more, so K = −1.51 MJ/m³. In our tests on insulators semilocal functionals have missed by as much as this K, so which direction is easiest is in some doubt.", "In meV per magnetic atom, the energy along a less that along c is made of +0.029 from spin–orbit coupling in second variation and −0.374 from the dipolar fields between the atoms (without a sample's shape). Half the change in each element's spin–orbit energy is Li +0.000, Fe +0.022, O +0.005. That splits what two elements cause together equally between them, and would add up to the first part if second order were exact.", "Orbital moments are means over a site's atoms, projected on orthogonalised (Löwdin) atomic orbitals, in second variation, and positive where parallel to the atom's spin.", "The dipolar part is summed over the spin density of the run without spin–orbit coupling. It leaves out each atom's field on itself, taking an atom to be all the points that lie nearest to it. With touching spheres as the atoms, it would be −0.369 meV per magnetic atom, in place of −0.374.", "In its projected form, r²SCAN sees the spin density only along the direction that is being tested, so a tilt of the spins away from that direction has no exchange field.", "The finest k-mesh has 2,048 points, with a smearing of 0.05 eV. The directions are compared by their free energies at that smearing. The PAW data and the cutoff, of 594 eV, are the defaults of the DFT code.", "The remaining notes are on the crystal's structure and ground state.", "The crystal lies 27 meV per atom above another structure of this formula, one from the Materials Project in space group I4_1/amd."]}, "run_times": {"this_property": ["r²SCAN single point, 2 runs (8 atoms, spin-polarised): 5 s (256 k-points) and 7 s (128 k-points) on 4 vCPUs (Intel Xeon).", "NumPy and SciPy, dipolar sum over the spin density: 3 s on 4 vCPUs (Intel Xeon).", "r²SCAN single point with force-theorem magnetic anisotropy, continued from the converged state, 2 runs (8 atoms, 256 k-points, spin-polarised): 19 s and 66 s (2,048-point k-mesh for the non-self-consistent bands) on 4 vCPUs (Intel Xeon).", "Together these used 6.7 vCPU-minutes."]}}